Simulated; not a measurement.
{"formula": "KMg3AlSi3O10(OH)2", "space_group": "P1", "property": "refractive index and optical absorption", "method": {"name": "r²SCAN by independent particles, moved to HSE06's gap, without excitons, local fields, phonons or spin–orbit coupling", "program": "dft", "known_error": "In our tests on 54 crystals with direct gaps over 1.2 eV, it missed the refractive index measured below the gap by 3% on average, while Abbe numbers were about a quarter too high, and absorption near the edge was often only half the measured."}, "notes": ["The onsets share the error of HSE06's gap. In our tests on 19 crystals other than halides to which it gave over 6 eV, HSE06 missed the measured gap, mostly an edge of absorption, by 0.65 eV on average, and was usually too narrow.", "The remaining notes are on the crystal's structure and ground state.", "The gap in r²SCAN is typically 20 to 30% too narrow, by our tests."], "structure": {"cell": {"a": 5.301, "b": 5.3, "c": 10.429, "alpha": 79.86, "beta": 84.04, "gamma": 59.99}, "sites": [["K", "1a", -0.0167, 0.0129, 0.0025], ["Mg", "1a", 0.3383, 0.8326, 0.5277], ["Mg", "1a", 0.6657, 0.1658, 0.5267], ["Mg", "1a", 0.9985, 0.5086, 0.527], ["Al", "1a", 0.6566, 0.7493, 0.7905], ["H", "1a", -0.0083, 0.1138, 0.7125], ["H", "1a", 0.0235, 0.8942, 0.3247], ["Si", "1a", 0.3425, 0.2596, 0.256], ["Si", "1a", 0.3236, 0.4142, 0.7942], ["Si", "1a", 0.6761, 0.5909, 0.2562], ["O", "1a", -0.0035, 0.1405, 0.6192], ["O", "1a", 0.0106, 0.87, 0.4178], ["O", "1a", 0.0015, 0.4773, 0.8488], ["O", "1a", 0.3355, 0.2123, 0.4113], ["O", "1a", 0.3309, 0.4662, 0.6336], ["O", "1a", 0.4021, 0.635, 0.8492], ["O", "1a", 0.507, 0.9442, 0.1979], ["O", "1a", 0.5178, 0.439, 0.1958], ["O", "1a", 0.5597, 0.0768, 0.8495], ["O", "1a", 0.6695, 0.5376, 0.4114], ["O", "1a", 0.6627, 0.8051, 0.6215], ["O", "1a", 1.0116, 0.4508, 0.1968]], "relaxed_in": "r²SCAN", "starting_structure": "a calculated one from the Materials Project"}, "values": {"refractive_index_at_long_wavelengths": 1.56, "electronic_permittivity": 2.43, "refractive_index_at_589_nm": 1.57, "birefringence_at_long_wavelengths": 0.009, "birefringence_at_589_nm": 0.009, "abbe_number": 78, "onset_of_direct_absorption_at_1_per_μm_eV": 6.23, "onset_above_band_gap_eV": 0.1, "onset_of_direct_absorption_at_10_per_μm_eV": 8.64, "direct_absorption_at_589_nm_per_μm": 0, "efficiency_of_an_ideal_solar_cell_0.5_μm_thick_by_direct_absorption_percent": 0.0}, "measured": ["Measured on KMg3(AlSi3O10)(OH)2 (phlogopite, C2/m): refractive index 1.56 (at 589 nm, mineral).", "Measured on KMg3(AlSi3O10)(OH)2 (phlogopite, C2/m): refractive index 1.6 (at 589 nm).", "Measured on KMg3AlSi3O10(OH)2 (phlogopite, C2/m): size of the birefringence 0.044.", "Measured on KMg3(Si3AlO10)(OH)2 (phlogopite, C2/m): size of the birefringence 0.03."], "ground_state": {"method": "r²SCAN", "program": "dft", "energy_above_hull_meV_per_atom": 0, "magnetic_order": "none"}, "notes_on_the_results": {"notes": ["Every transition is moved up by 1.09 eV, which makes the least direct gap 6.13 eV, as in HSE06. That is also its band gap.", "The transition across r²SCAN's least direct gap, at Γ, is allowed: its Kane energy 2|p|²/m is 1.06 eV, as a mean over polarisations. That is summed over the 2 transitions within about 0.03 eV of the lowest.", "Some polarisation reaches 1 per μm at 6.17 eV, and at 7.11 eV all of them do, a spread of 0.93 eV. The first polarisation lies at 12° from a and the last at 9° from c, 75° apart.", "Up to 13 eV, the mean ε₂, smoothed by 0.1 eV, has a peak of 2.7 at 12.0 eV."]}, "run_times": {"this_property": ["HSE06 single point with band energies (22 atoms, 24 k-points, bands at 4 k-points): 39 s on 16 vCPUs (AMD EPYC).", "r²SCAN single point with independent-particle optics (22 atoms, 96 k-points, 122 bands, k·p interpolation between the k-points): 43 s on 16 vCPUs (Intel Xeon).", "r²SCAN single point with independent-particle optics (22 atoms, 96 k-points, 1 k-point for the optics, 39 empty bands): 22 s on 16 vCPUs (AMD EPYC).", "Together these used 28 vCPU-minutes."]}}